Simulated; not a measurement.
{"formula": "Hf3Cu4Sn4", "space_group": "I-42m", "property": "orbital make-up of the electronic states", "method": {"name": "r²SCAN, with Löwdin's projections of the states", "program": "our DFT code", "known_error": "In our tests on 61 crystals, our DFT code and VASP agreed within 0.05 eV on a centre and 1 point on a share nine times in ten, but another choice of orbitals often changes a share by 10 to 60% of itself, and typically moves a centre by 0.1 eV, or by 0.3 for an early metal's d and 0.7 for a metal's p."}, "notes": ["Our DFT code projects the states on free atoms' orbitals, made orthogonal by Löwdin's method, and our own script averages over energy, so counts and shares are approximate.", "A shell's centre is the mean energy of the middle 80% of its filled states, over all its element's atoms, and its marks are the means around their 10% and 90% points. Its count includes its share of the bonds, so a formally empty shell has one too.", "Energies are from the Fermi level, and states are counted down to −12 eV, or −17 for Hf 5d, Sn 5s and Sn 5p. A shell may have gaps between its marks, so its centre is a mean and needn't be a level. Weight in a distant band can pull a mark far out, and the centre too.", "Densities of states are of both spins, and are converged to about 5%, except beside narrow peaks and in dips. Those at the Fermi level are averaged over about 0.1 eV, so beside a steep edge they take in its tail.", "The rest of the states lies in shells that aren't named, such as most elements' outer s, or in no orbital, as between the atoms. Most metals' empty p shells aren't projected on, so their neighbours' counts and shares take in part of that weight.", "These states are calculated without spin–orbit coupling, which would split Hf 5d and Sn 5p.", "The remaining notes are on the crystal's structure and ground state.", "r²SCAN puts grey tin, the reference for Sn, about 0.1 eV per atom too far below white tin, the metal (against the real difference in Mehl et al., arXiv:2010.07168). So a metal's formation energy can be about 0.1 eV too high for each Sn atom, as our fit to measured intermetallics also finds, with a wide scatter. That changes its energy above the hull only where elemental Sn is a competing phase."], "caution": "The crystal's structure or ground state is in some doubt; see the notes after the results.", "structure": {"cell": {"a": 6.121, "c": 12.21}, "sites": [["Hf", "2a", 0, 0, 0], ["Hf", "4d", 0, 0.5, 0.25], ["Cu", "8i", 0.2455, 0.2455, 0.1256], ["Sn", "4c", 0, 0.5, 0], ["Sn", "4e", 0, 0, 0.2598]], "relaxed_in": "r²SCAN", "starting_structure": "a calculated one from the Open Quantum Materials Database"}, "values": {"filled_shells": {"Hf 5d": {"electrons_per_atom": 3.1, "centre_eV": -2.48, "lower_mark_eV": -6.2, "upper_mark_eV": -0.6}, "Cu 3d": {"electrons_per_atom": 9.6, "centre_eV": -3.88, "lower_mark_eV": -4.5, "upper_mark_eV": -3.0}, "Sn 5s": {"electrons_per_atom": 1.4, "centre_eV": -7.77, "lower_mark_eV": -9.3, "upper_mark_eV": -3.5}, "Sn 5p": {"electrons_per_atom": 3.1, "centre_eV": -2.73, "lower_mark_eV": -5.3, "upper_mark_eV": -0.9}}, "states_at_the_fermi_level_per_eV_per_atom": 0.035, "mean_states_per_eV_per_atom_in_ranges_from_the_fermi_level": {"−1.5 to 0 eV": 0.51, "−0.3 to 0 eV": 0.11, "0 to 0.3 eV": 0.051, "0 to 1.5 eV": 0.33}, "shares_at_the_fermi_level_percent": {"Hf 5d": 51, "Sn 5p": 33, "Cu 3d": 7, "Sn 5s": 1, "the rest": 8}, "states_at_the_fermi_level_per_eV_per_atom_of_its_element": {"Hf 5d": 0.066, "Cu 3d": 0.007, "Sn 5s": 0.001, "Sn 5p": 0.032}}, "ground_state": {"method": "r²SCAN", "program": "our DFT code", "energy_above_hull_meV_per_atom": 4, "magnetic_order": "none"}, "notes_on_the_results": {"notes": ["Within 1.5 eV of the Fermi level the density of states, per eV and atom and averaged over about 0.1 eV, is highest (0.96) at −1.25 eV. It stays above half of that from −1.98 to −0.73 eV, which reaches beyond those 1.5 eV. Within 1.5 eV of the Fermi level it is lowest (0.029) at +0.05 eV.", "The remaining notes are on the crystal's structure and ground state.", "The ground state's bands, in r²SCAN, touch or overlap only slightly, and that functional can close a real gap."]}, "run_times": {"this_property": ["Our DFT code, r²SCAN single point with density of states (11 atoms, 7×7×7 k-mesh, 12×12×12 k-mesh for the density of states): 43 s on 16 vCPUs (AMD EPYC)."]}}